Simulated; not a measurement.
{"formula": "Mn3RhP2", "space_group": "Pmc2_1", "property": "magnetic moments under pressure", "method": {"name": "r²SCAN, from cells of slightly less and more volume with the shape and atoms relaxed, at 0 K", "program": "dft", "known_error": "In our tests of r²SCAN on three strongly magnetic metals, the net moment's fall with pressure was within 12% of the measured one in two of them, but three times too small in YFe₂, and in 29 crystals whose d ln m/d ln V was 1 or more, another meta-GGA found no magnetic order in half, and typically differed by a factor of two in the rest."}, "notes": ["r²SCAN can give V, Cr or Mn moments that are too large, or that the real metal lacks, and may then make it far too soft. In one test, on ten metals in which a third or more of the atoms were of those elements and had at least 1 μB, three bulk moduli were 24 to 43% below the measured ones, and the rest within 18%.", "The remaining notes are on the crystal's structure and ground state.", "r²SCAN can give a metal moments that are too large, or that the real one lacks, and can choose the wrong order.", "r²SCAN's large moments on Mn made several metals' volumes over 5% too large in our tests."], "values": {"log_moment_slope_with_log_volume": 1.19, "hydrostatic_bulk_modulus_GPa": 106}, "structure": {"cell": {"a": 3.66, "b": 7.098, "c": 6.189}, "sites": [["Mn", "2a", 0, 0.0828, 0], ["Mn", "2a", 0, 0.3176, 0.3882], ["Mn", "2b", 0.5, 0.423, 0.06], ["Rh", "2b", 0.5, 0.1794, 0.6756], ["P", "2a", 0, 0.3771, 0.7726], ["P", "2b", 0.5, 0.1314, 0.2877]], "relaxed_in": "r²SCAN", "starting_structure": "a calculated one, made by putting other elements into a structure from the Materials Project or the Crystallography Open Database and relaxing it with the learned potential PET-OMat"}, "ground_state": {"method": "r²SCAN", "program": "dft", "energy_above_hull_meV_per_atom": 7, "magnetic_order": "ferrimagnetic"}, "notes_on_the_results": {"notes": ["With 2% less and more volume (steps of 0.02 in ln V), and the shape and atoms relaxed, in the same magnetic order, the pressure changes by +2.24 and −1.99 GPa, which is a bulk modulus of 106 GPa. Each 1% of volume changes a by 0.37%, b by 0.22% and c by 0.41%.", "The integral of the spin density's size, which is 1.91 μB per atom, changes by −2.40% when squeezed and by +2.36% when stretched, so d ln m/d ln V is 1.19. The net moment changes by +0.066 and −0.092 μB per formula unit."]}, "run_times": {"this_property": ["r²SCAN relaxation in a fixed cell, 8 runs (12 atoms, 540 k-points, spin-polarised): from 26 s (2 steps) to 4.5 min (6 steps) on 16 vCPUs, summing to 12 min."]}}